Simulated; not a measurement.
{"fragment": "Mo((CH3)3CN)2(N(CH3)2)2(NH2)", "formula": "MoC12H32N5", "face": "β-Mo₂N(001)", "about": "Part of a network of reactions for the thermal atomic layer deposition of Mo2N on itself. The slab was cut from the crystal at rev-vdW-DF2's lattice (a = 4.244, c = 7.987 Å), and is 10.3 Å thick, with its lowest 67% of atoms held and Mo and N outermost. In rev-vdW-DF2 it had the lowest surface energy of 12 endings with the film's own formula, of 8 low-index faces that aren't polar, each in its smallest cell. In rev-vdW-DF2's tests of this slab with Cl, CO and an adatom, a finer k-mesh than the energies' moved an energy of adsorption by up to 0.03 eV (1.3%), a wider cell (where the site was the same) by 0.01 eV (0.4%), and more held layers by 0.01 eV (0.6%), where the percentages are of those energies' mean size. In rev-vdW-DF2 3.5% of the bulk crystal's phonon modes are imaginary, down to 125i cm⁻¹, so it may distort, though this slab didn't. By that functional's static energies this ending would take up more N wherever the film is stable, so a lone fragment here binds to a face that would probably be partly covered. Vibrations are taken on a rigid slab, so by the reduced mass the stretch of a bond to one of its N, other than H's, can be a quarter or more too low. The film is taken to be this form of the crystal, though it may grow in another, or be amorphous.", "method": "Plane-wave PAW DFT. rev-vdW-DF2 made the structures and vibrations, from starts that learned potentials proposed, and r²SCAN+rVV10, optB88-vdW and RPBE are single points on those structures. optB88-vdW is close kin to rev-vdW-DF2, so their agreement shows little, and RPBE has no dispersion, so it binds large fragments too weakly. A star marks what is adsorbed. Each fragment is alone in its cell on a clean face, where a film that grows is crowded and rough. Energies are electronic, with no zero-point energy unless they say so. The slab is Mo108N54, with its lowest 108 atoms held, in a cell of 1.62 nm² by 30 Å, with a dipole correction. Its k-mesh is 2×2 shifted for structures and 2×2 shifted for energies, which are extrapolated from a Gaussian smearing of 0.2 eV. Each energy had a search for lower electronic states. rev-vdW-DF2's also tested for a magnet, and the other methods have spin only where it found one. Free molecules and solids were relaxed in rev-vdW-DF2 too, in cells and meshes of their own, and each method has one cutoff for them and the slab. Atoms count as bonded within 1.22 times the sum of their covalent radii plus 0.1 Å, and hollows of different stacking aren't told apart. Wavenumbers are with the slab held still, so by the reduced mass the stretch of a bond to one of its atoms is too low, by up to about half where that atom is much the lighter.", "search": "The learned potential PET-MAD relaxed 112 starts, which were made by docking it at random sites. It then tried 96 changes to the lowest. Another learned potential relaxed 144 more starts. DFT relaxed 4 of the proposed structures.", "known_errors": ["Against 9 binding energies of H, O and small molecules on Ru, Rh and Ir, derived from measurements, the mean absolute error was 0.33 eV (29% of the mean size) in rev-vdW-DF2, 0.49 (43%) in r²SCAN+rVV10, 0.33 (29%) in optB88-vdW and 0.29 (25%) in RPBE. In rev-vdW-DF2, all of them were too strong. RPBE's error is mostly that of NH₃ and two alkanes, which it binds too weakly or not at all. In rev-vdW-DF2, 7 differences between them of over 0.2 eV (0.61 on average) were 25% off, and 100% had the right sign. So rev-vdW-DF2 missed our pass mark (0.2 eV and 25%, with differences under 50% off and 85% right in sign). Trends between faces are barely tested. No measured case had a halogen, a precursor or a large ligand, or was on Mo or a compound.", "In all 26 whole reactions that were checked against tabulated enthalpies (of metal halides, carbonyls and RuO₄), all four methods put the way from the gaseous precursor to the film too far uphill, by a mean 1.6 to 1.9 eV a molecule (47% to 57% of the mean size). Their spread doesn't show this error, and how it's shared among the steps is unknown.", "A random 75 early fragments were searched again, about three times as hard and from another seed. In rev-vdW-DF2 that found a state over 0.1 eV lower (3% of a mean formation energy) in 6 of them, by at most 0.8 eV. The larger ones among them had had about 50 to 65 starts on PET-MAD, where later ones have 112."], "first_starts_that_became_something_else_on_PET-MAD": {"Mo((CH3)3CN)2(N(CH3)2)(NH2)* + N(CH3)2*": 15, "Mo((CH3)3CN)2(N(CH3)2)2* + NH2*": 13, "Mo((CH3)3CN)2(N(CH3)2)* + N(CH3)2* + NH2*": 7, "Mo((CH3)3CN)(N(CH3)2)(NH2)* + (CH3)3CN* + N(CH3)2*": 1, "others": 1}, "formation_energy_eV": {"reaction": "Mo(solid) + 12 CH4(g) + 5 NH3(g) → Mo((CH3)3CN)2(N(CH3)2)2(NH2)* + 15.5 H2(g)", "rev-vdW-DF2": 5.18, "r²SCAN+rVV10": 5.8, "optB88-vdW": 4.64, "RPBE": 12.66, "range": "8.02 eV, 113% of their mean size (1.16 eV without RPBE)", "signs": "agree"}, "in_rev-vdW-DF2": {"bonded": "Mo to 4 Mo; H to 1 Mo (×3); N to 1 Mo (×4); C to 1 Mo", "bonds_to_the_slab_Å": {"Mo1–Mo(s)": [2.77, 2.9, 2.98, 3.1], "H5–Mo(s)": [2.12], "N15–Mo(s)": [2.08], "C25–Mo(s)": [2.69], "H26–Mo(s)": [2.15], "N29–Mo(s)": [2.0], "H42–Mo(s)": [2.16], "N43–Mo(s)": [2.15], "N48–Mo(s)": [2.11]}, "own_bonds_Å": {"C2–C6": 1.54, "C6–C7": 1.54, "C6–C11": 1.54, "Mo1–N15": 1.92, "C6–N15": 1.48, "C16–C20": 1.54, "C20–C21": 1.54, "C20–C25": 1.54, "Mo1–N29": 2.03, "C20–N29": 1.48, "Mo1–N34": 2.1, "C30–N34": 1.45, "N34–C35": 1.45, "C39–H42": 1.15, "Mo1–N43": 2.57, "C39–N43": 1.45, "N43–C44": 1.45, "Mo1–N48": 2.21}, "bader_charge_e": -1.47, "bader_charges_e": {"Mo1": 1.63, "C2": -0.03, "C6": 0.37, "C7": 0.0, "C11": 0.02, "N15": -1.08, "C16": 0.02, "C20": 0.37, "C21": 0.02, "C25": -0.06, "N29": -1.11, "C30": 0.35, "N34": -1.02, "C35": 0.35, "C39": 0.31, "N43": -1.06, "C44": 0.33, "N48": -1.16}, "work_function_eV": {"clean": 4.16, "with_it": 3.32}, "d_band_centre_of_the_bonded_atoms_when_clean_eV": -0.32, "largest_move_of_a_slab_atom_Å": 0.26, "wavenumbers_cm-1": "63 70 79 98 107 111 116 136 141 148 154 161 173 182 185 204 211 223 237 239 249 253 259 263 280 286 296 301 311 313 319 326 329 334 360 381 387 397 403 414 429 440 471 490 510 518 520 534 538 543 564 582 612 720 737 770 773 864 870 882 887 895 916 929 936 940 945 963 974 988 1008 1012 1023 1029 1052 1056 1096 1117 1125 1130 1132 1168 1175 1180 1182 1187 1201 1263 1266 1284 1305 1322 1348 1355 1359 1374 1389 1395 1396 1400 1401 1411 1415 1421 1426 1427 1429 1432 1438 1441 1442 1452 1457 1466 1475 1488 1496 1503 2416 2541 2675 2697 2745 2809 2824 2835 2843 2855 2901 2911 2919 2956 2958 2962 2963 2969 2991 3004 3018 3024 3036 3049 3054 3064 3073 3080 3085 3141 3356 3435", "poses_and_their_eV_above_it_on_the_structures_mesh": [["Mo to 4 Mo; H to 1 Mo (×3); N to 1 Mo (×4); C to 1 Mo", 0.0], ["Mo to 4 Mo; H to 1 Mo; N to 1 Mo (×4)", 0.03], ["Mo to 4 Mo; H to 1 Mo (×2); N to 1 Mo (×4)", 0.05], ["Mo to 4 Mo and 1 N; N to 1 Mo (×4)", 0.37]], "structure_Å": "Mo1 0.00 0.00 1.94; C2 -3.93 -1.45 2.48; H3 -3.32 -2.35 2.33; H4 -4.66 -1.66 3.28; H5 -4.56 -1.20 1.58; C6 -3.06 -0.22 2.81; C7 -3.93 1.05 2.67; H8 -3.33 1.96 2.75; H9 -4.44 1.01 1.68; H10 -4.73 1.08 3.43; C11 -2.65 -0.38 4.28; H12 -2.29 -1.41 4.47; H13 -1.85 0.31 4.56; H14 -3.52 -0.21 4.93; N15 -1.91 -0.14 1.89; C16 1.03 3.99 3.11; H17 1.48 4.28 2.13; H18 1.78 3.43 3.68; H19 0.80 4.92 3.65; C20 -0.26 3.17 2.88; C21 -0.87 2.78 4.23; H22 -0.96 3.68 4.86; H23 -1.87 2.37 4.10; H24 -0.27 2.04 4.78; C25 -1.30 4.12 2.25; H26 -0.81 4.63 1.39; H27 -2.22 3.56 1.97; H28 -1.61 4.91 2.95; N29 0.03 2.03 1.97; C30 1.40 0.54 4.72; H31 1.63 1.48 4.21; H32 2.37 0.02 4.91; H33 1.00 0.78 5.73; N34 0.50 -0.29 3.96; C35 0.32 -1.51 4.72; H36 1.28 -2.06 4.82; H37 -0.02 -1.29 5.75; H38 -0.41 -2.19 4.27; C39 3.31 1.19 2.27; H40 2.75 2.11 2.11; H41 3.63 1.14 3.33; H42 4.33 1.24 1.73; N43 2.57 0.01 1.86; C44 3.23 -1.15 2.42; H45 3.46 -1.02 3.50; H46 4.25 -1.31 1.93; H47 2.66 -2.07 2.29; N48 0.07 -2.20 1.92; H49 -0.80 -2.63 2.26; H50 0.84 -2.69 2.38; Mo(s) -1.97 -0.07 -0.19; Mo(s) 2.19 -0.05 -0.25; Mo(s) 0.13 -2.09 -0.19; Mo(s) 0.07 1.96 -0.02; Mo(s) -4.19 -2.18 -0.25; Mo(s) -2.00 4.19 -0.35; Mo(s) 4.35 2.07 -0.27"}, "run_times": ["a search for a fragment's poses with the learned potential PET-MAD (212 atoms): 2,490 s on 16 vCPUs (Intel Xeon).", "relaxations with a learned potential, and not DFT (212 atoms): 52 s on one shared H100.", "rev-vdW-DF2 relaxation of a slab, 5 runs (162 to 212 atoms): 446 to 1,935 s each on 16 vCPUs (AMD EPYC, Intel Xeon).", "rev-vdW-DF2 single point on a slab, with a search for lower electronic states, 4 runs (162 to 212 atoms): 199 to 2,108 s each on 16 vCPUs (AMD EPYC, Intel Xeon).", "r²SCAN+rVV10 single point on a slab, with a search for lower electronic states, 2 runs (162 to 212 atoms): 453 to 519 s each on 16 vCPUs (AMD EPYC, Intel Xeon).", "optB88-vdW single point on a slab, with a search for lower electronic states, 2 runs (162 to 212 atoms): 121 to 258 s each on 16 vCPUs (AMD EPYC, Intel Xeon).", "RPBE single point on a slab, with a search for lower electronic states, 2 runs (162 to 212 atoms): 101 to 274 s each on 16 vCPUs (Intel Xeon).", "rev-vdW-DF2 force constants of an adsorbate by finite differences in the DFT code, 9 runs (212 atoms): 1,370 to 7,418 s each on 16 vCPUs (AMD EPYC, Intel Xeon)."]}